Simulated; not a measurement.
{"formula": "Al8SbAs7", "space_group": "F-43m", "property": "phonon-limited carrier mobility", "of": {"carriers": "holes"}, "method": {"name": "Iterated Boltzmann equation with all phonons and electron–phonon matrix elements in PBEsol at the structure given, dipoles and quadrupoles included, on bands that our own script fitted to HSE06's, with spin–orbit coupling in the bands but not in the permittivities", "program": "ABINIT 10.8.3, and our DFT code for HSE06's bands", "known_error": "It leaves out defects, dopants and two-phonon scattering, and in our tests on ten mobilities it gave 0.7 to 3.2 times the measured value, and typically 1.7 times."}, "notes": ["The mobility is the ordered model's. Order can split the bands' edges, and scattering by disorder is left out, so the disordered alloy's may be several times lower.", "The remaining notes are on the crystal's structure and ground state.", "The gap in r²SCAN is typically 20 to 30% too narrow, by our tests.", "With spin–orbit coupling a gap in r²SCAN is usually too narrow, so it needn't be nearer the real one than the gap without."], "values": {"drift_mobility_300K_cm2_per_V_s": 230, "weighted_mobility_300K_cm2_per_V_s": 160, "diffusion_coefficient_300K_cm2_per_s": 5.9, "momentum_relaxation_time_300K_fs": 67, "acoustic_branches_share_of_resistance_to_nearest_5_percent": 20, "conductivity_mass_300K_in_electron_masses": 0.51, "density_of_states_mass_of_all_valleys_300K_in_electron_masses": 0.78, "effective_density_of_states_300K_1e19_per_cm3": 1.7, "modelled_seebeck_coefficient_at_1e18_per_cm3_300K_microvolt_per_K": 400, "modelled_highest_power_factor_300K_microwatt_per_cm_K2": 15, "electronic_permittivity": 8.7, "static_permittivity": 10.6, "highest_phonon_energy_meV": 48}, "structure": {"cell": {"a": 11.485}, "sites": [["Al", "16e", 0.13, 0.13, 0.13], ["Al", "16e", 0.6246, 0.6246, 0.6246], ["Sb", "4a", 0, 0, 0], ["As", "4b", 0.5, 0.5, 0.5], ["As", "24g", 0.5004, 0.25, 0.25]], "relaxed_in": "r²SCAN", "starting_structure": "an ordered model of a disordered alloy, made by putting other elements into a structure from the Materials Project or the Crystallography Open Database and relaxing it with the learned potential PET-OMat"}, "ground_state": {"method": "r²SCAN", "program": "our DFT code", "energy_above_hull_meV_per_atom": 20, "magnetic_order": "none"}, "notes_on_the_results": {"notes": ["The holes lie in one valley at Γ. The band nearest the gap holds 91% of the holes, and the next bands hold the rest.", "The permittivities are PBEsol's, with its gap widened by 0.72 eV, as much as HSE06 widens it between PBEsol's edges. 1/ε∞ − 1/ε₀, together with the polar phonons' energy, sets how strongly those of long wavelength scatter. At shorter wavelengths the scattering keeps more of PBEsol's own screening.", "The Seebeck coefficient and the power factor are from a model with these carriers alone, in which the conductivity is a power of the energy, fitted to the Boltzmann equation's solution. The power factor is the highest within the doping that the model covers, at about 10¹⁹ per cm³. The model leaves out scattering by dopants, screening by their carriers, and phonon drag. In our tests on 19 samples of seven crystals, within the doping that it covers, the model gave 0.3 to 1.4 times the measured Seebeck coefficients, and typically 0.8 times. It gave 1.2 to 6 times four measured power factors.", "With PBEsol's own bands (conductivity mass 0.53 mₑ) and electronic permittivity (10.0), the mobility would be about the same. With a third as many wavevectors for the carriers, the mobility changes by under 2%.", "A first run, on a mesh of 32×32×32 wavevectors for the carriers, gave 230 cm²/(V s). Since its power factor was 15 μW/(cm K²), against 20 with a third as many, a second run was made on 46×46×46, and the other numbers here are from that."]}, "run_times": {"this_property": ["ABINIT, PBEsol search for band valleys with its ground state (16 atoms, bands with spin–orbit coupling): 15 min on 32 vCPUs (AMD EPYC).", "ABINIT, PBEsol DFPT electron–phonon coupling with its ground state and iterative Boltzmann mobilities, 2 runs (16 atoms, 2×2×2 q-mesh, bands with spin–orbit coupling): 2.8 h (k-meshes up to 32×32×32 near the band edge) and 11 h (k-meshes up to 46×46×46 near the band edge) on 60 vCPUs (Intel Xeon)."]}}